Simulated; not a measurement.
{"step": "Cu(hfac)(cod)* → Cu(cod)* + hfac*", "covered_by": "CH3CH(CH2)CH3*, 3 in the cell, or 1.6 a nm²", "abbreviations": {"CH3CH(CH2)CH3": "isobutyl, C4H9", "cod": "1,5-cyclooctadiene, C8H12", "hfac": "hexafluoroacetylacetonate, C5HO2F6"}, "face": "θ-CuAl₂(001)", "about": "Part of a network of reactions for the thermal atomic layer deposition of CuAl2 on itself. The slab was cut from the crystal at rev-vdW-DF2's lattice (a = 6.044, c = 4.870 Å), and is 7.1 Å thick, with its lowest 55% of atoms held and Al outermost. In rev-vdW-DF2 it had the lowest surface energy of 29 endings of 9 low-index faces that aren't polar, each in its smallest cell, at chemical potentials midway between those of the film's equilibria with its two neighbouring solids. In rev-vdW-DF2's tests of this slab with Cl, CO and an adatom, a finer k-mesh than the energies' moved an energy of adsorption by up to 0.07 eV (5.8%), a wider cell (where the site was the same) by 0.02 eV (1.8%), and more held layers by 0.10 eV (8.0%), where the percentages are of those energies' mean size. The film is taken to be this form of the crystal, though it may grow in another, or be amorphous.", "method": "Plane-wave PAW DFT in our DFT code. rev-vdW-DF2 made the structures and vibrations, from starts that learned potentials proposed, and r²SCAN+rVV10, optB88-vdW and RPBE are single points on those structures. optB88-vdW is close kin to rev-vdW-DF2, so their agreement shows little. RPBE has no dispersion, so it binds large fragments too weakly, to the slab and to each other. A star marks what is adsorbed. Energies are electronic, with no zero-point energy unless they say so. PET-MAD ran with D3 dispersion. The slab is Al80Cu30, with its lowest 60 atoms held, in a cell of 1.83 nm² by 27.5 Å, with a dipole correction. Its k-mesh is 2×2 shifted for structures and 3×3 for energies, which are extrapolated from a Gaussian smearing of 0.2 eV. Each energy had a search for lower electronic states. rev-vdW-DF2's also tested for a magnet, and the other methods have spin only where it found one. In a bond or a structure the slab's atoms are marked (s) and the layer's (l), and z is from the slab's highest atom under the layer alone. Atoms count as bonded within 1.22 times the sum of their covalent radii plus 0.1 Å, and hollows of different stacking aren't told apart. Wavenumbers are with the slab held still, so by the reduced mass the stretch of a bond to one of its atoms is too low, by up to about half where that atom is much the lighter. The layer is held still too, so the stretch of a heavy atom's bond to one of its light atoms can be several times too low. The layer's copies are spectators, and whatever the equation names is added to them. Every structure has that same count, which stay whole on the slab but are arranged anew, and its energy is taken against the layer alone, as its own search arranged it, which needn't be the lowest way. What is added can squeeze the spectators into the rest of a small cell, which can cost more than on a wide face at this coverage. Only a metal atom that is added, bare or in a complex, may bond to spectators, and not if one of its ligands is their like. Any other bond to one counts as another species, and so as another step. Whether such a layer would form, or last at a process's temperature, isn't tested here. Each reactant and product is at its lowest found, in a cell of its own with the whole layer. But Cu(hfac)(cod)* was sought by landing the free molecule, so a lower form may lie behind a barrier. A path may pass through such a form, and the values still count from the given one.", "the_layer_alone_in_rev-vdW-DF2": {"copies_by_their_bonds": {"C to 1 Al": 3}}, "search": "The learned potential PET-MAD began 32 scans, tried tops in 80 further arrangements of the spectators, and refined the lowest. DFT tried 4 of its lowest paths, and a lower one may exist. Moves between sites, of the spectators too, are taken to be faster than the step.", "known_errors": ["Against 15 barriers of small molecules on Ru, Rh, Ir and NiAl, derived from measurements (three are those of functionals that match molecular beams, one of them RPBE), the mean absolute error was 0.41 eV (46% of the mean size) in rev-vdW-DF2, 0.50 (55%) in r²SCAN+rVV10, 0.35 (39%) in optB88-vdW and 0.16 (18%) in RPBE. On average rev-vdW-DF2 put the 7 from the gas 0.56 eV (77%) too low, the 5 splittings on the surface 0.29 eV (31%) too low and the 3 recombinations 0.28 eV (22%) too high. In rev-vdW-DF2, 29 differences between them of over 0.2 eV (0.87 on average) were 58% off, and 86% had the right sign. So rev-vdW-DF2 missed our pass mark (0.2 eV and 25%, with differences under 50% off and 85% right in sign). RPBE met it. Trends between faces are barely tested. No measured case had a halogen, a precursor or a large ligand, or was on Mo or a silicide.", "In all 26 whole reactions that were checked against tabulated enthalpies (of metal halides, carbonyls and RuO₄), all four methods put the way from the gaseous precursor to the film too far uphill, by a mean 1.6 to 1.9 eV a molecule (47% to 57% of the mean size). Their spread doesn't show this error, and how it's shared among the steps is unknown.", "That check is of clean faces. Among spectators only two values were checked, water's binding among O on Ru and CO's barrier to burning among O on Rh (with 0.44 of a layer, against the measured 0.5), and the mean absolute error was 0.18 eV (20% of the mean size) in rev-vdW-DF2, 0.33 (37%) in r²SCAN+rVV10, 0.18 (21%) in optB88-vdW and 0.27 (30%) in RPBE. These are too few for a pass.", "A lower arrangement may exist. A fragment that is no step's reactant has seldom had such a start.", "Of 161 random states and tops on covered faces, a search twice as long from another seed found one lower by over 0.1 eV for 29 (18%), by 1.12 eV at most, and only a higher one for 25. It found one for 1 of the 2 that had none.", "In 14 random cases with no spin in the narrower cells, VASP's r²SCAN+rVV10 gave the saddles' heights over their two ends within 0.008 eV of this program's on average (1.0% of their mean size), and 0.04 eV at worst."], "outcome": "In DFT a rough band between a minimum of the reactants and one of the products showed no saddle above both, so the top is the highest minimum on it.", "top_above_the_reactants_eV": {"covered": {"rev-vdW-DF2": 0.02, "r²SCAN+rVV10": 0.19, "optB88-vdW": 0.0, "RPBE": -0.01, "range": "0.20 eV, of values near zero (0.19 eV without RPBE)"}}, "top_above_the_free_molecule_eV": {"covered": {"rev-vdW-DF2": -3.41, "r²SCAN+rVV10": -3.64, "optB88-vdW": -3.89, "RPBE": -0.31, "range": "3.58 eV, 127% of their mean size (0.48 eV without RPBE)", "signs": "agree"}}, "entrance": "PET-MAD pressed the molecule through the layer onto the slab and lifted it off in several ways, and DFT relaxed only the highest point of the lowest one or two, with the height of its centre held and springs that keep its bonds from stretching far, which can raise it. A point whose layer then moved by over 0.8 Å is passed over, so the easiest way in may be lower. It lay 4.7 Å from the slab, and at -0.37 eV against the free molecule in rev-vdW-DF2. So no clear barrier over the gas was seen, but the potential may hide one further in. The layer moved by up to 0.7 Å in that relaxation, so a point further in may lie higher.", "rates": {"about": "By transition-state theory, at kT/h over the highest in free energy of the top and the two sides, with no tunnelling, diffusion or count of equivalent paths. Where two fragments meet, a constant is per site, and is to be multiplied by both coverages. The adsorbate's atoms vibrate harmonically on a rigid slab, with imaginary modes and those under 50 cm⁻¹ raised to that, which understates the entropy of what is loosely bound. They leave out the layer's own vibrations and the entropy of its arrangements. The products apart have no energy here, so no rise to them is counted.", "°C": [200, 300, 400], "forward": {"rev-vdW-DF2_zero_point_change_to_the_top_eV": 0.01, "rev-vdW-DF2_prefactor_over_the_top_at_300_°C_per_s": "1.2e+13", "log10_rate_constant_per_s": {"rev-vdW-DF2": [12.6, 12.8, 12.9], "r²SCAN+rVV10": [10.9, 11.3, 11.7], "optB88-vdW": [12.9, 13.0, 13.1], "RPBE": [13.0, 13.1, 13.1], "range": [2.1, 1.8, 1.4], "range_without_RPBE": [2.0, 1.7, 1.4]}}, "from_the_gas": {"about": "Of an ideal gas that is trapped at every collision, and then either leaves or takes this step, on 15 sites a nm². It assumes a free way to where the path begins, which may be a ready hole in the layer, so the real chance may be orders of magnitude lower.", "collisions_per_site_and_s_at_10_Pa": [4100.0, 3800.0, 3500.0], "log10_chance_per_collision_if_the_way_in_is_free": {"rev-vdW-DF2": [0.0, 0.0, 0.0], "r²SCAN+rVV10": [0.0, 0.0, 0.0], "optB88-vdW": [0.0, 0.0, 0.0], "RPBE": [-3.6, -4.0, -4.3], "range": [3.6, 4.0, 4.3], "range_without_RPBE": [0.0, 0.0, 0.0]}}}, "in_rev-vdW-DF2": {"apart": {"Cu(hfac)(cod)*": "Cu to 2 Al; O to 1 Al (×2); C to 1 Al"}, "along_the_path": {"before": {"eV_against_the_top_on_the_structures_mesh": 0.0, "parting_Cu1–O27_Å": 2.12, "bonded": "Cu to 2 Al; O to 1 Al (×2); C to 1 Al"}, "top": {"eV_against_the_top_on_the_structures_mesh": 0.0, "parting_Cu1–O27_Å": 2.12, "bonded": "Cu to 2 Al; O to 1 Al (×2); C to 1 Al"}, "after": {"eV_against_the_top_on_the_structures_mesh": -0.08, "parting_Cu1–O27_Å": 2.63, "bonded": "Cu to 3 Al; O to 1 Al (×2); C to 1 Al"}}, "at_the_top": {"bonds_to_the_slab_Å": {"Cu1–Al(s)": [2.46, 2.6], "O22–Al(s)": [1.79], "C23–Al(s)": [2.16], "O27–Al(s)": [1.85]}, "own_bonds_Å": {"Cu1–C2": 2.16, "Cu1–C4": 2.13, "C2–C4": 1.38, "C4–C6": 1.51, "C6–C9": 1.55, "C9–C12": 1.5, "C12–C14": 1.35, "C14–C16": 1.5, "C2–C19": 1.5, "C16–C19": 1.55, "O22–C23": 1.41, "C23–C24": 1.48, "C24–C26": 1.36, "Cu1–O27": 2.12, "C26–O27": 1.35, "C26–C28": 1.52, "C28–F29": 1.36, "C28–F30": 1.37, "C28–F31": 1.35, "C23–C32": 1.52, "C32–F33": 1.37, "C32–F34": 1.36, "C32–F35": 1.37}, "bader_charge_e": -2.46, "bader_charges_e": {"Cu1": -0.02, "C2": -0.11, "C4": -0.1, "C6": 0.05, "C9": 0.04, "C12": -0.08, "C14": -0.04, "C16": 0.05, "C19": 0.05, "O22": -1.3, "C23": 0.08, "C24": -0.04, "C26": 0.53, "O27": -1.33, "C28": 1.69, "F29": -0.65, "F30": -0.62, "F31": -0.64, "C32": 1.66, "F33": -0.63, "F34": -0.64, "F35": -0.66}, "work_function_eV": {"the_layer_alone": 4.09, "with_it": 3.99}, "wavenumbers_cm-1": "26 33 43 50 59 66 67 71 78 84 88 99 110 116 149 157 166 171 192 203 232 251 264 272 305 308 322 340 342 369 384 395 456 472 473 492 514 524 551 596 608 625 640 663 684 718 724 740 779 802 817 844 852 859 860 893 945 949 963 977 985 1001 1006 1018 1027 1060 1063 1079 1093 1147 1150 1159 1167 1181 1221 1226 1234 1249 1293 1302 1330 1332 1337 1376 1387 1409 1419 1437 1466 1548 1578 1622 2896 2903 2928 2949 2957 2965 2979 2994 3007 3031 3048 3059 3087", "to_the_nearest_spectators_Å": ["H5–H(l) 2.10", "H7–H(l) 2.26", "F29–H(l) 2.63"], "structure_Å": "Cu1 0.00 0.00 1.70; C2 -0.76 0.81 3.55; H3 -1.80 0.93 3.22; C4 0.17 1.67 3.02; H5 -0.21 2.44 2.34; C6 1.58 1.87 3.53; H7 1.88 2.90 3.29; H8 1.57 1.81 4.63; C9 2.64 0.91 2.95; H10 3.56 0.97 3.57; H11 2.95 1.28 1.95; C12 2.23 -0.53 2.80; H13 2.71 -1.06 1.97; C14 1.45 -1.26 3.62; H15 1.28 -2.31 3.35; C16 0.82 -0.78 4.89; H17 0.71 -1.63 5.58; H18 1.48 -0.06 5.39; C19 -0.59 -0.16 4.69; H20 -1.32 -0.97 4.55; H21 -0.89 0.34 5.63; O22 -2.87 0.22 1.36; C23 -3.80 -0.80 1.63; C24 -3.22 -2.05 2.17; H25 -3.92 -2.69 2.70; C26 -1.94 -2.50 2.13; O27 -0.85 -1.93 1.56; C28 -1.58 -3.73 2.95; F29 -0.58 -4.46 2.39; F30 -1.11 -3.38 4.20; F31 -2.63 -4.56 3.16; C32 -4.81 -0.26 2.64; F33 -4.24 0.11 3.83; F34 -5.78 -1.18 2.94; F35 -5.46 0.85 2.19; Al(s) -0.48 -1.67 -0.23; Al(s) 0.48 0.99 -0.50; Al(s) -2.64 0.75 -0.33; Al(s) -4.79 -1.39 -0.20; H(l) -0.65 4.40 2.96; H(l) 3.81 3.74 2.45; H(l) 0.84 -5.83 4.13"}}, "notes": ["On the clean face's lowest proposed path DFT found no saddle, as it only falls towards the products, so there is no top to compare."], "doubts": ["Some of these results are doubtful; see the notes after them."], "notes_on_the_results": {"doubts": ["Cu(hfac)(cod)*, with the layer, moves an atom of the slab by about 0.97 Å, so it doesn't simply lie on the face as that was cut.", "In rev-vdW-DF2 2 of 5 starts of Cu(hfac)(cod)* didn't stay as they were. The lowest of those became Cu(cod)* + hfac*, 0.11 eV below the given state, which may be short-lived.", "On PET-MAD 16 of 112 starts of Cu(hfac)(cod)* broke up, so it may split where it reaches the slab, as most of those starts put it in a ready hole in the layer. Its state is only the lowest that stayed whole."]}, "run_times": ["a search for a fragment's layers with the learned potential PET-MAD (266 atoms): 10,090 s on 16 vCPUs (AMD EPYC).", "anneals by molecular dynamics, and relaxations with a learned potential, and not DFT (149 atoms): 92 s on one shared H100.", "relaxations with a learned potential, and not DFT (149 atoms): 2 s on one shared H100.", "rev-vdW-DF2 relaxation of a slab in our DFT code, 5 runs (149 atoms): 176 to 1,263 s each on 16 vCPUs (AMD EPYC, Intel Xeon).", "rev-vdW-DF2 single point on a slab in our DFT code, with a search for lower electronic states, 5 runs (149 to 184 atoms): 43 to 317 s each on 16 vCPUs (AMD EPYC, Intel Xeon).", "a search for a fragment's poses with the learned potential PET-MAD (145 atoms): 3,083 s on 16 vCPUs (AMD EPYC).", "a search for a step's saddles with the learned potential PET-MAD, 2 runs (145 to 184 atoms): 1,755 to 2,841 s each on 16 vCPUs (AMD EPYC, Intel Xeon).", "a search for a fragment's poses among spectators with the learned potential PET-MAD (184 atoms): 4,749 s on 16 vCPUs (AMD EPYC).", "rev-vdW-DF2 search for a saddle and its ends in our DFT code, with the learned potential PET-MAD choosing the steps (184 atoms): 2,184 s on 16 vCPUs (AMD EPYC).", "r²SCAN+rVV10 single point on a slab in our DFT code, with a search for lower electronic states, 3 runs (149 to 184 atoms): 222 to 313 s each on 16 vCPUs (AMD EPYC).", "optB88-vdW single point on a slab in our DFT code, with a search for lower electronic states, 3 runs (149 to 184 atoms): 80 to 239 s each on 16 vCPUs (Intel Xeon).", "RPBE single point on a slab in our DFT code, with a search for lower electronic states, 3 runs (149 to 184 atoms): 119 to 161 s each on 16 vCPUs (AMD EPYC, Intel Xeon).", "rev-vdW-DF2 force constants of an adsorbate by finite differences in our DFT code, 6 runs (184 atoms): 918 to 3,498 s each on 16 vCPUs (AMD EPYC, Intel Xeon)."]}